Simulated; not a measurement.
{"formula": "AgInSe2", "space_group": "I-42d", "property": "the gap in a hybrid made for molecules, with unscreened exchange at long range", "method": {"name": "a long-range corrected hybrid, starting from the crystal as relaxed in r²SCAN+rVV10", "program": "dft", "settings": {"hybrid": "LC-wPBE"}, "run_in": "LC-ωPBE", "as_run": ["The DFT code calculated the crystal as relaxed in r²SCAN+rVV10, with no atom moved, in LC-ωPBE, which has no exact exchange at short range and 100% at long range, on PBE."], "in_general": "CAM-B3LYP (Yanai et al., 2004) and LC-ωPBE (Vydrov and Scuseria, 2006) lack a crystal's screening. Spin–orbit coupling and zero-point motion are left out. Allowing for those, in our tests CAM-B3LYP's gaps were 1 to 3 eV too wide in semiconductors and main-group oxides, and LC-ωPBE's 4 to 5, reaching 5 and 7 with partly filled d shells. CAM-B3LYP was within about 1 eV in alkali halides and alkaline-earth fluorides. The DFT code gives the levels and the moments. Our own scripts find the band edges, taking levels between the k-mesh's points from a like hybrid of shorter range."}, "notes": ["The DFT code calculated the crystal as relaxed in r²SCAN+rVV10, with no atom moved, in LC-ωPBE, which has no exact exchange at short range and 100% at long range, on PBE."], "structure": {"cell": {"a": 6.124, "c": 11.774}, "sites": [["Ag", "4a", 0, 0, 0], ["In", "4b", 0, 0, 0.5], ["Se", "8d", 0.2556, 0.25, 0.125]], "relaxed_in": "r²SCAN+rVV10", "starting_structure": "a measured one from the Crystallography Open Database"}, "values": {"band_gap_by_LC-ωPBE_in_eV": 5.36}, "notes_on_the_results": {"notes": ["Band gap (LC-ωPBE): 5.36 eV, direct, at Γ. r²SCAN+rVV10's own gap is 0.36 eV, and direct."]}, "run_times": {"this_calculation": ["LC-ωPBE single point (8 atoms, 75 k-points): 46 s on 16 vCPUs (AMD EPYC).", "The DFT code, double-range-separated hybrid single point with band energies (8 atoms, 75 k-points, bands at 1 k-point): 36 s on 16 vCPUs (AMD EPYC).", "Together these used 22 vCPU-minutes."]}}